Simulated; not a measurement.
{"material": "amorphous La₀.₅Si₀.₅O₁.₅N₀.₁₇ on Si", "family": "amorphous insulators on silicon, germanium and other cubic channels", "design": {"channel": "Si", "host": "La", "guest": "Si", "share": 0.5, "nitrogen": 0.1}, "what": "one cell of amorphous La₀.₅Si₀.₅O₁.₅N₀.₁₇", "formula": "La19N7O56Si19", "method": "Quenched from the melt with the learned potential PET-MAD, which also gave the vibrations, and relaxed with its cell in r²SCAN (our DFT code). The gap with vibrations is from one snapshot, so its difference from the gap at rest is noisy. A gap is at Γ. It passes over one filled level for every 20 anions, and up to as many empty ones that are spread over fewer than ten atoms. The optical permittivity is from r²SCAN in VASP.", "check_against_measurements": {"summary": "This method failed its check, against internal photoemission from one group on 12 channels and photoemission from seven groups on silicon. Between channels, a change in the insulator's conduction edge over the channel's valence edge was 0.68 eV off (root mean square), where 0.5 was allowed and predicting no change gives 0.70. A change of insulator was 0.69 eV off for electrons, against 0.64, and 0.87 for holes, against 0.92. Without silica, both were about twice as far off as predicting no change. Against internal photoemission, the conduction edges of insulators other than silica lay 0.5 eV too low on silicon, on average, and 0.5 eV too high on germanium. Barriers for holes were 0.7 eV too high on average, and Al₂O₃'s and HfO₂'s on silicon 0.9 to 2.3 eV too high. Nine of the alloy channels weren't compared, SiGe among them. The channel's gap, which the barrier for electrons subtracts, is unchecked, as are the density, the permittivity and the bonds.", "properties": {}}, "caveats": ["By our own rule, a cell is partly crystallised if its cations' strongest Bragg peak is over half a perfect crystal's. Glassy ones have 0.15 to 0.4 of it, and some lie between.", "The hybrid's gaps of these glasses can miss those of real films by about 2 eV either way. Silica's is 9.9 eV against a measured 8.9 (Afanas'ev and Stesmans, 2000)."], "quench_ps": 13.8, "partly_crystallised": false, "density_g_cm3": 4.437, "optical_permittivity_zz": 3.268, "gap_ev": {"r2scan": 3.853, "hse06": 4.803, "dielectric_dependent_pbe0": 6.002, "dielectric_dependent_pbe0_with_vibrations": 5.439}, "cations": {"La": {"anions_around": 7.0, "median_bond_angstrom": 2.535}, "Si": {"anions_around": 4.0, "median_bond_angstrom": 1.646}}, "largest_force_left_ev_angstrom": 0.05, "structure_from_learned_potential": {"lattice_angstrom": [[11.559, 0.0, 0.0], [0.0, 11.559, 0.0], [0.0, 0.0, 11.559]], "sites_fractional": [["O", 0.6417, 0.9136, 0.5608], ["La", 0.1353, 0.604, 0.2332], ["La", 0.3843, 0.9863, 0.3369], ["O", 0.5863, 0.8463, 0.3488], ["La", 0.8109, 0.9545, 0.4211], ["O", 0.918, 0.8714, 0.5687], ["O", 0.3683, 0.5997, 0.596], ["La", 0.954, 0.7592, 0.8702], ["O", 0.8212, 0.8436, 0.2546], ["O", 0.9882, 0.1301, 0.5125], ["Si", 0.4394, 0.2469, 0.3106], ["O", 0.0445, 0.3953, 0.8837], ["O", 0.9131, 0.6167, 0.1985], ["O", 0.8019, 0.6972, 0.4981], ["Si", 0.8763, 0.7423, 0.6144], ["La", 0.6344, 0.8794, 0.8032], ["O", 0.6807, 0.5131, 0.3968], ["O", 0.2219, 0.3123, 0.7674], ["Si", 0.1005, 0.8673, 0.3007], ["O", 0.208, 0.3061, 0.4468], ["N", 0.8394, 0.7859, 0.0444], ["La", 0.894, 0.9994, 0.0724], ["N", 0.0705, 0.1157, 0.1171], ["O", 0.2154, 0.9205, 0.2421], ["N", 0.6495, 0.1114, 0.8032], ["O", 0.4756, 0.9362, 0.9271], ["O", 0.4423, 0.9473, 0.1414], ["O", 0.8587, 0.3755, 0.0572], ["O", 0.1258, 0.7666, 0.3957], ["O", 0.2855, 0.0406, 0.0058], ["Si", 0.5684, 0.8203, 0.485], ["Si", 0.5135, 0.6159, 0.9034], ["Si", 0.7877, 0.2979, 0.9684], ["O", 0.7445, 0.3636, 0.8545], ["O", 0.4649, 0.789, 0.7013], ["O", 0.4685, 0.1732, 0.4314], ["O", 0.0143, 0.2566, 0.7084], ["Si", 0.4828, 0.6531, 0.6478], ["O", 0.6053, 0.6456, 0.1814], ["La", 0.7903, 0.3164, 0.3696], ["O", 0.564, 0.2308, 0.2354], ["O", 0.4903, 0.1475, 0.0331], ["O", 0.3172, 0.6811, 0.209], ["O", 0.3374, 0.1687, 0.2531], ["Si", 0.1266, 0.2022, 0.7734], ["La", 0.0496, 0.3189, 0.0868], ["N", 0.3772, 0.6593, 0.9341], ["Si", 0.4257, 0.0224, 0.0214], ["Si", 0.703, 0.593, 0.5103], ["La", 0.3224, 0.2034, 0.5827], ["O", 0.1178, 0.1651, 0.907], ["Si", 0.2564, 0.4015, 0.3554], ["Si", 0.1732, 0.4202, 0.8462], ["O", 0.2531, 0.4447, 0.9625], ["La", 0.2834, 0.8098, 0.0626], ["O", 0.8727, 0.5882, 0.8921], ["O", 0.6077, 0.7169, 0.9396], ["Si", 0.1427, 0.0598, 0.0042], ["Si", 0.7904, 0.0953, 0.8227], ["O", 0.6688, 0.2676, 0.0402], ["N", 0.4021, 0.3875, 0.3294], ["O", 0.2506, 0.8391, 0.6411], ["O", 0.2376, 0.0503, 0.4607], ["Si", 0.6059, 0.1671, 0.1165], ["La", 0.1123, 0.1586, 0.325], ["O", 0.2256, 0.5323, 0.4022], ["O", 0.4261, 0.8486, 0.4971], ["La", 0.4833, 0.5858, 0.3189], ["O", 0.4224, 0.0142, 0.6505], ["La", 0.5434, 0.3103, 0.8522], ["La", 0.8872, 0.4722, 0.7311], ["Si", 0.9245, 0.2028, 0.6111], ["La", 0.6286, 0.8298, 0.139], ["La", 0.0989, 0.9588, 0.5704], ["La", 0.6122, 0.1295, 0.5964], ["O", 0.8279, 0.9689, 0.8749], ["O", 0.0874, 0.9354, 0.9683], ["O", 0.8503, 0.112, 0.6923], ["O", 0.794, 0.7718, 0.7268], ["La", 0.7497, 0.5669, 0.0401], ["O", 0.1992, 0.5507, 0.7938], ["N", 0.5757, 0.677, 0.5295], ["Si", 0.8969, 0.7532, 0.1746], ["O", 0.7364, 0.1376, 0.4328], ["N", 0.987, 0.657, 0.6589], ["O", 0.0185, 0.9666, 0.3542], ["O", 0.0344, 0.8048, 0.1889], ["La", 0.179, 0.6457, 0.5732], ["O", 0.9489, 0.2768, 0.2745], ["O", 0.5312, 0.588, 0.7617], ["O", 0.4892, 0.2699, 0.6742], ["O", 0.1747, 0.3942, 0.2365], ["Si", 0.382, 0.8835, 0.631], ["O", 0.7328, 0.5208, 0.6232], ["O", 0.1782, 0.1008, 0.6975], ["Si", 0.2552, 0.5878, 0.9279], ["O", 0.8527, 0.3125, 0.5674], ["O", 0.1553, 0.6554, 0.0011], ["O", 0.5571, 0.4947, 0.9597], ["O", 0.6885, 0.0567, 0.1326], ["O", 0.8533, 0.1777, 0.9295]]}, "structure_after_r2scan": {"lattice_angstrom": [[11.419, 0.241, 0.011], [0.241, 11.627, -0.132], [0.011, -0.132, 11.752]], "sites_fractional": [["O", 0.6345, 0.9076, 0.5601], ["La", 0.1444, 0.6095, 0.2307], ["La", 0.3846, 0.9908, 0.3387], ["O", 0.5821, 0.8394, 0.3507], ["La", 0.8033, 0.9261, 0.4226], ["O", 0.9361, 0.8472, 0.5625], ["O", 0.3595, 0.6025, 0.611], ["La", 0.9523, 0.7492, 0.8672], ["O", 0.8183, 0.8298, 0.2525], ["O", 0.9917, 0.1611, 0.516], ["Si", 0.4438, 0.2479, 0.3126], ["O", 0.0504, 0.4055, 0.8992], ["O", 0.9309, 0.6148, 0.1876], ["O", 0.7971, 0.6928, 0.4954], ["Si", 0.8804, 0.7277, 0.609], ["La", 0.6321, 0.8772, 0.7945], ["O", 0.6788, 0.5128, 0.3885], ["O", 0.2158, 0.3219, 0.7676], ["Si", 0.0979, 0.8733, 0.3021], ["O", 0.2124, 0.3133, 0.4443], ["N", 0.8441, 0.7833, 0.0418], ["La", 0.9017, 0.9959, 0.074], ["N", 0.0701, 0.124, 0.1175], ["O", 0.2125, 0.928, 0.2476], ["N", 0.6692, 0.0855, 0.7863], ["O", 0.4875, 0.9386, 0.9336], ["O", 0.442, 0.9489, 0.1434], ["O", 0.8549, 0.3656, 0.0485], ["O", 0.1256, 0.769, 0.3878], ["O", 0.2884, 0.0464, 0.0059], ["Si", 0.5596, 0.8174, 0.4844], ["Si", 0.5171, 0.6252, 0.8986], ["Si", 0.7854, 0.2855, 0.9622], ["O", 0.7371, 0.3521, 0.8534], ["O", 0.4549, 0.7967, 0.6977], ["O", 0.4716, 0.1792, 0.4335], ["O", 0.9994, 0.2718, 0.7212], ["Si", 0.4769, 0.6589, 0.6484], ["O", 0.6114, 0.6433, 0.1743], ["La", 0.7851, 0.2998, 0.3879], ["O", 0.5711, 0.2279, 0.2373], ["O", 0.4896, 0.1476, 0.0393], ["O", 0.3245, 0.6875, 0.2052], ["O", 0.3422, 0.1703, 0.2563], ["Si", 0.1201, 0.2168, 0.7799], ["La", 0.0469, 0.3247, 0.0929], ["N", 0.3784, 0.6727, 0.9281], ["Si", 0.4287, 0.0235, 0.0264], ["Si", 0.6984, 0.5906, 0.5026], ["La", 0.3182, 0.2086, 0.5857], ["O", 0.1203, 0.1743, 0.9096], ["Si", 0.2596, 0.4057, 0.3549], ["Si", 0.1753, 0.4315, 0.8519], ["O", 0.2735, 0.4522, 0.9538], ["La", 0.2782, 0.8187, 0.0647], ["O", 0.863, 0.5856, 0.8859], ["O", 0.6134, 0.7178, 0.9413], ["Si", 0.1442, 0.0688, 0.0039], ["Si", 0.8097, 0.0718, 0.8189], ["O", 0.6672, 0.2587, 0.0356], ["N", 0.4061, 0.3895, 0.3258], ["O", 0.2381, 0.8531, 0.6384], ["O", 0.2341, 0.0579, 0.4626], ["Si", 0.6089, 0.1641, 0.1167], ["La", 0.1108, 0.1658, 0.328], ["O", 0.2305, 0.5386, 0.4001], ["O", 0.4161, 0.8527, 0.4963], ["La", 0.4856, 0.5853, 0.3071], ["O", 0.4134, 0.0203, 0.6496], ["La", 0.531, 0.3156, 0.8611], ["La", 0.8746, 0.4667, 0.7315], ["Si", 0.919, 0.199, 0.6276], ["La", 0.6306, 0.828, 0.1333], ["La", 0.0874, 0.9786, 0.5716], ["La", 0.617, 0.1313, 0.5977], ["O", 0.8472, 0.9504, 0.8771], ["O", 0.0949, 0.9431, 0.9696], ["O", 0.8957, 0.0835, 0.7029], ["O", 0.7984, 0.7676, 0.719], ["La", 0.7506, 0.5611, 0.0374], ["O", 0.1919, 0.5618, 0.8023], ["N", 0.5677, 0.6756, 0.5282], ["Si", 0.9033, 0.7498, 0.1677], ["O", 0.7394, 0.1137, 0.4318], ["N", 0.9842, 0.631, 0.6521], ["O", 0.0104, 0.9729, 0.3573], ["O", 0.0358, 0.8127, 0.1868], ["La", 0.1715, 0.6563, 0.566], ["O", 0.9393, 0.2804, 0.2823], ["O", 0.5402, 0.6033, 0.7585], ["O", 0.485, 0.269, 0.6876], ["O", 0.1743, 0.3983, 0.2391], ["Si", 0.3715, 0.8923, 0.6283], ["O", 0.7334, 0.511, 0.6058], ["O", 0.17, 0.1164, 0.6978], ["Si", 0.2616, 0.5961, 0.9273], ["O", 0.8048, 0.2772, 0.6011], ["O", 0.1601, 0.6593, 0.0077], ["O", 0.5563, 0.5002, 0.9499], ["O", 0.6932, 0.0511, 0.1282], ["O", 0.855, 0.1637, 0.9251]]}, "run_times": ["r²SCAN and HSE06 on the channel's crystal in our DFT code (8 atoms): 26 s on 16 vCPUs (Intel Xeon).", "melt, quench and vibrations of the glass with PET-MAD, 6 runs (101 atoms): 1,865 to 2,825 s each on 4 vCPUs (AMD EPYC).", "r²SCAN relaxation of the glass in our DFT code, 6 runs (101 atoms): 283 to 578 s each on 16 vCPUs (AMD EPYC, Intel Xeon).", "levels of the glass in our DFT code, once with HSE06 and twice with dielectric-dependent PBE0, 6 runs (101 atoms): 199 to 437 s each on 16 vCPUs (AMD EPYC, Intel Xeon).", "melt and quench of the insulator on the channel with PET-MAD, 10 runs (215 atoms): 561 to 1,284 s each on 16 vCPUs (AMD EPYC, Intel Xeon).", "r²SCAN relaxation of the stack in our DFT code, 10 runs (215 atoms): 144 to 646 s each on 16 vCPUs (AMD EPYC, Intel Xeon)."]}